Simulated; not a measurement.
{"fragment": "PtF6", "formula": "PtF6", "face": "Pt(111)", "about": "Part of a network of reactions for the thermal atomic layer deposition of Pt on itself. The slab was cut from the crystal at rev-vdW-DF2's lattice (a = 3.954 Å), and is 6.8 Å thick, with its lowest 50% of atoms held. In rev-vdW-DF2's tests of this slab with Cl, CO and an adatom, a finer k-mesh than the energies' moved an energy of adsorption by up to 0.02 eV (1.5%), a wider cell (where the site was the same) by 0.03 eV (1.7%), and more held layers by 0.04 eV (2.7%), where the percentages are of those energies' mean size.", "method": "Plane-wave PAW DFT. rev-vdW-DF2 made the structures and vibrations, from starts that learned potentials proposed, and r²SCAN+rVV10, optB88-vdW and RPBE are single points on those structures. optB88-vdW is close kin to rev-vdW-DF2, so their agreement shows little, and RPBE has no dispersion, so it binds large fragments too weakly. A star marks what is adsorbed. Each fragment is alone in its cell on a clean face, where a film that grows is crowded and rough. Energies are electronic, with no zero-point energy unless they say so. The slab is Pt76, with its lowest 38 atoms held, in a cell of 1.29 nm² by 25 Å, with a dipole correction. Its k-mesh is 2×2 shifted for structures and 3×3 shifted for energies, which are extrapolated from a Gaussian smearing of 0.2 eV. Each energy had a search for lower electronic states. rev-vdW-DF2's also tested for a magnet, and the other methods have spin only where it found one. Free molecules and solids were relaxed in rev-vdW-DF2 too, in cells and meshes of their own, and each method has one cutoff for them and the slab. Atoms count as bonded within 1.22 times the sum of their covalent radii plus 0.1 Å, and hollows of different stacking aren't told apart. Wavenumbers are with the slab held still, so by the reduced mass the stretch of a bond to one of its atoms is too low, by up to about half where that atom is much the lighter.", "search": "The learned potential PET-MAD relaxed 112 starts, which were made by bringing the free molecule down onto the face, so a form that lies behind a barrier isn't among them. It then tried 96 changes to the lowest. Another learned potential relaxed 144 more starts. DFT relaxed 3 of the proposed structures. Its state came from none of those searches' starts, but from a second search or a saddle's descent. Its metal stayed off the slab. ", "known_errors": ["Against 9 binding energies of H, O and small molecules on Ru, Rh and Ir, derived from measurements, the mean absolute error was 0.33 eV (29% of the mean size) in rev-vdW-DF2, 0.49 (43%) in r²SCAN+rVV10, 0.33 (29%) in optB88-vdW and 0.29 (25%) in RPBE. In rev-vdW-DF2, all of them were too strong. RPBE's error is mostly that of NH₃ and two alkanes, which it binds too weakly or not at all. In rev-vdW-DF2, 7 differences between them of over 0.2 eV (0.61 on average) were 25% off, and 100% had the right sign. So rev-vdW-DF2 missed our pass mark (0.2 eV and 25%, with differences under 50% off and 85% right in sign). Trends between faces are barely tested. No measured case had a halogen, a precursor or a large ligand, or was on Mo or a compound.", "In all 26 whole reactions that were checked against tabulated enthalpies (of metal halides, carbonyls and RuO₄), all four methods put the way from the gaseous precursor to the film too far uphill, by a mean 1.6 to 1.9 eV a molecule (47% to 57% of the mean size). Their spread doesn't show this error, and how it's shared among the steps is unknown.", "A random 75 early fragments were searched again, about three times as hard and from another seed. In rev-vdW-DF2 that found a state over 0.1 eV lower (3% of a mean formation energy) in 6 of them, by at most 0.8 eV. The larger ones among them had had about 50 to 65 starts on PET-MAD, where later ones have 112."], "adsorption_energy_eV": {"reaction": "PtF6(g) → PtF6*", "unpaired_electrons_in_the_gas": 2, "rev-vdW-DF2": -3.24, "r²SCAN+rVV10": -4.02, "optB88-vdW": -3.43, "RPBE": -2.19, "range": "1.83 eV, 57% of their mean size (0.78 eV without RPBE)", "signs": "agree"}, "formation_energy_eV": {"reaction": "Pt(solid) + 6 HF(g) → PtF6* + 3 H2(g)", "rev-vdW-DF2": 5.33, "r²SCAN+rVV10": 4.76, "optB88-vdW": 4.83, "RPBE": 6.38, "range": "1.62 eV, 30% of their mean size (0.57 eV without RPBE)", "signs": "agree"}, "desorption": {"about": "Whole, by detailed balance with an ideal gas, assuming that every collision sticks with no barrier, on 15 sites a nm². It may react sooner. The adsorbate's atoms vibrate harmonically on a rigid slab, with imaginary modes and those under 50 cm⁻¹ raised to that, which understates the entropy of what is loosely bound.", "°C": [200, 300, 400], "rev-vdW-DF2_zero_point_change_on_adsorbing_eV": 0.02, "free_energy_of_adsorption_at_10_Pa_eV": {"rev-vdW-DF2": [-1.92, -1.66, -1.4], "r²SCAN+rVV10": [-2.7, -2.44, -2.18], "optB88-vdW": [-2.11, -1.85, -1.59], "RPBE": [-0.87, -0.61, -0.35]}, "log10_rate_constant_per_s": {"rev-vdW-DF2": [-16.8, -11.0, -6.9], "r²SCAN+rVV10": [-25.1, -17.8, -12.7], "optB88-vdW": [-18.8, -12.6, -8.3], "RPBE": [-5.6, -1.7, 1.0], "range": [19.5, 16.1, 13.7], "range_without_RPBE": [8.3, 6.8, 5.8]}}, "in_rev-vdW-DF2": {"bonded": "F to 1 Pt (×3)", "bonds_to_the_slab_Å": {"F3–Pt(s)": [2.14], "F5–Pt(s)": [2.14], "F7–Pt(s)": [2.14]}, "own_bonds_Å": {"Pt1–F2": 1.9, "Pt1–F3": 2.02, "Pt1–F4": 1.9, "Pt1–F5": 2.02, "Pt1–F6": 1.9, "Pt1–F7": 2.02}, "bader_charge_e": -1.15, "bader_charges_e": {"Pt1": 1.96, "F2": -0.48, "F3": -0.55, "F4": -0.48, "F5": -0.55, "F6": -0.48, "F7": -0.55}, "work_function_eV": {"clean": 5.95, "with_it": 7.76}, "d_band_centre_of_the_bonded_atoms_when_clean_eV": -2.18, "largest_move_of_a_slab_atom_Å": 0.06, "wavenumbers_cm-1": "34 34 49 76 101 101 176 176 205 217 218 218 314 331 332 431 443 444 615 615 622", "structure_Å": "Pt1 0.00 0.00 3.27; F2 1.57 0.18 4.32; F3 -1.67 -0.19 2.15; F4 -0.94 1.27 4.33; F5 1.00 -1.35 2.15; F6 -0.63 -1.45 4.32; F7 0.66 1.54 2.15; Pt(s) -1.65 -0.19 0.01; Pt(s) 0.99 -1.33 0.01; Pt(s) 0.65 1.53 0.01"}, "run_times": ["a search for a fragment's poses with the learned potential PET-MAD (83 atoms): 979 s on 16 vCPUs (Intel Xeon).", "relaxations with a learned potential, and not DFT (83 atoms): 15 s on one shared H100.", "rev-vdW-DF2 relaxation of a slab, 4 runs (76 to 83 atoms): 85 to 373 s each on 16 vCPUs (AMD EPYC, Intel Xeon).", "rev-vdW-DF2 single point on a slab, with a search for lower electronic states, 3 runs (76 to 83 atoms): 26 to 565 s each on 16 vCPUs (AMD EPYC).", "r²SCAN+rVV10 single point on a slab, with a search for lower electronic states, 2 runs (76 to 83 atoms): 201 to 210 s each on 16 vCPUs (AMD EPYC).", "optB88-vdW single point on a slab, with a search for lower electronic states, 2 runs (76 to 83 atoms): 106 to 108 s each on 16 vCPUs (AMD EPYC).", "RPBE single point on a slab, with a search for lower electronic states, 2 runs (76 to 83 atoms): 88 to 90 s each on 16 vCPUs (Intel Xeon).", "rev-vdW-DF2 force constants of an adsorbate by finite differences in the DFT code, 2 runs (83 atoms): 497 to 717 s each on 16 vCPUs (AMD EPYC)."]}